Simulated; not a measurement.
{"formula": "W3NiB3", "space_group": "Cmcm", "property": "Seebeck coefficient against doping and temperature", "of": {"carriers": "holes"}, "method": {"name": "Boltzmann equation at a constant relaxation time, on HSE06's bands with spin–orbit coupling, as our own script fitted them to its levels and r²SCAN's", "program": "The DFT code and BoltzTraP2 26.3.1", "known_error": "In our tests on five undoped semimetals at 300 K, it had the wrong sign in two, and missed the measured coefficients by 8 to 79 μV/K, while it gave another, Fe₂VAl, a false gap of about 1 eV. In later tests with the DFT code on ScAs and WSi₂, whose bands overlap by over 1 eV, it had the right signs, and missed their small coefficients by up to 7 μV/K. Our only test on a doped crystal whose bands overlap by over 0.1 eV in r²SCAN was Cu₃SbSe₄, which is really a semiconductor, and there it missed measured coefficients by up to 370 μV/K."}, "notes": ["Each mass is that of one parabolic band with as many holes and the same conductivity or Seebeck coefficient. Those are of the holes alone, and count the undoped crystal's own among them. The Seebeck mass is null where no such band was found.", "The values without an axis are for grains of all orientations side by side.", "While one sign of carrier conducts, the coefficient depends on how the relaxation time changes with energy, and not on its length. The second set of values has scattering in proportion to the density of states, which in doped crystals missed measurements by more, nearly always falling short, and sometimes had the wrong sign. Among undoped semimetals it had the measured sign in CoSi, NbP, NbAs, TaAs and ScAs, but on r²SCAN's bands not in Fe₂VAl.", "Doping only moves the Fermi level in the static crystal's bands, which is crude at 10²¹ per cm³. Phonon drag and polarons are left out, and whether the crystal can be so doped or so heated isn't calculated."], "caution": "Some of these results are doubtful; see the notes after them.", "structure": {"cell": {"a": 3.19, "b": 8.398, "c": 10.731}, "sites": [["W", "4c", 0, 0.0019, 0.25], ["W", "8f", 0, 0.2881, 0.1082], ["Ni", "4a", 0, 0, 0], ["B", "4c", 0, 0.7086, 0.25], ["B", "8f", 0, 0.4122, 0.6038]], "relaxed_in": "r²SCAN", "starting_structure": "a calculated one from the Materials Project"}, "values": {"seebeck_coefficient_microvolt_per_K": null}, "ground_state": {"method": "r²SCAN", "program": "dft", "energy_above_hull_meV_per_atom": 0, "magnetic_order": "none"}, "notes_on_the_results": {"notes": ["The interpolation misses further points by about 18 meV and puts a band edge 58 meV beyond every calculated level, which is more than our check allows. So the figures are only a guide, and aren't counted as this crystal's values.", "The bands are r²SCAN's, corrected by a fit to HSE06's own levels at 65 k-points. Near the edges the fit misses a point that is left out of it by about 28 meV, on average.", "The bands have an overlap of 1.65 eV, against an overlap of 1.31 eV in r²SCAN with spin–orbit coupling. A narrow gap or an overlap can change much with the method, and these results with it. HSE06 was made self-consistent on a thin k-mesh, which can widen a narrow gap by about 0.05 eV.", "Within 0.3 eV of their top, the valence bands have maxima at the zone-boundary point k = (0.5, 0.5, 0.5) (2 valleys) and at the zone-boundary point k = (0.5, 0.5, 0) (2 valleys, 0.25 eV lower). Here k is in the reciprocal axes of the conventional cell. Near the conduction band's bottom the fit misses one of HSE06's own levels by 26 meV. Valleys with a barrier of under 15 meV between them count as one.", "BoltzTraP2 interpolated the bands from 820 k-points that symmetry leaves distinct, and misses further points in and around the overlap by about 18 meV.", "If the real crystal has a gap, even HSE06 may leave it too narrow or closed, since the structure was relaxed without one, which can move the bonds that set it.", "The undoped crystal's own electrons and holes change the coefficient by 10 μV/K or more up to 10²¹ per cm³ at 300 K, up to 10²¹ at 600 K and up to 10²¹ at 900 K, and the second set's often at heavier doping and lower temperature too. Those values, of which some even have their sign reversed, hang on the overlap, and on giving electrons and holes the same relaxation time.", "The undoped values hang on the overlap, and the coefficient above all on the assumption that electrons and holes have the same relaxation time.", "No doping that was calculated gives the coefficient the carriers' own sign, so they have no power factor."]}, "run_times": {"this_property": ["r²SCAN+SOC single point with band energies, 14 runs (14 atoms, 450 k-points): from 27 s (bands at 21 k-points) to 55 s (bands at 94 k-points) on 16 vCPUs (AMD EPYC), summing to 9.0 min.", "Gaussian-process model of a hybrid's correction to the bands, 5 runs: 1 to 2 s each on 4 vCPUs (Intel Xeon), summing to 6 s.", "HSE06+SOC single point with band energies, 4 runs (14 atoms, 24 k-points, light settings): from 7.2 min (bands at 12 k-points) to 9.8 min (bands at 18 k-points) on 16 vCPUs (AMD EPYC), summing to 35 min.", "BoltzTraP2, band interpolation and Boltzmann transport (14 atoms, 16 bands, 820 irreducible k-points): 35 s on 4 vCPUs (Intel Xeon).", "BoltzTraP2, band interpolation and search for valleys (14 atoms, 16 bands, 820 irreducible k-points): 25 s on 4 vCPUs (Intel Xeon).", "Together these used 12 vCPU-hours."]}}